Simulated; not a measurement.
{"formula": "CaWON2", "space_group": "Pmc2_1", "property": "dielectric response", "method": {"name": "r²SCAN perturbation theory, at 0 K", "program": "dft", "known_error": "In our tests against measurements, in r²SCAN, electronic permittivities over 5, in transition metals' compounds, were typically 16% too high (12 crystals)."}, "notes": ["The indices and the reflectance, at normal incidence, hold well below the gap and above the vibrations, and the polarisability is by Clausius and Mossotti's relation. A single permittivity is a mean over directions, and the single index and the reflectance follow from the mean electronic permittivity. The principal indices are listed lowest first, and the birefringence is their spread.", "Tensors have x along a and y in the plane of a and b, and a Born tensor is that of the atom at its site's listed position, with a row for each direction of the field. An element's sites are numbered in the structure's order.", "The listed frequencies are harmonic, at Γ and transverse, with each degenerate set given once, and a negative one is imaginary. Stability away from Γ wasn't calculated.", "The values leave out spin–orbit coupling.", "The remaining notes are on the crystal's structure and ground state.", "The gap in r²SCAN is typically 20 to 30% too narrow, by our tests."], "structure": {"cell": {"a": 3.626, "b": 6.101, "c": 5.801}, "sites": [["Ca", "2a", 0, 0.1614, 0], ["W", "2b", 0.5, 0.3154, 0.4797], ["O", "2b", 0.5, 0.1027, 0.7203], ["N", "2a", 0, 0.2299, 0.4074], ["N", "2b", 0.5, 0.431, 0.1347]], "relaxed_in": "r²SCAN", "starting_structure": "a calculated one from the Open Quantum Materials Database"}, "values": {"static_permittivity": null, "electronic_permittivity": 7.26, "ionic_permittivity": null, "refractive_index": 2.69, "principal_refractive_indices": [2.402, 2.543, 3.088], "birefringence": 0.686, "reflectance_below_the_gap": 0.21, "electronic_polarisability_Å3_per_formula_unit": 10.4, "static_permittivity_tensor": null, "electronic_permittivity_tensor": [[9.53, 0, 0], [0, 5.77, 0], [0, 0, 6.47]], "born_charges_e": [{"site": "Ca", "mean": 2.6, "tensor": [[2.14, 0, 0], [0, 3.0, 0.14], [0, 0.32, 2.65]]}, {"site": "W", "mean": 7.26, "tensor": [[10.7, 0, 0], [0, 4.98, -1.47], [0, -0.33, 6.1]]}, {"site": "O", "mean": -2.87, "tensor": [[-2.8, 0, 0], [0, -3.14, 1.57], [0, 1.37, -2.66]]}, {"site": "N1", "mean": -4.16, "tensor": [[-8.19, 0, 0], [0, -2.03, 0.05], [0, -0.04, -2.27]]}, {"site": "N2", "mean": -2.83, "tensor": [[-1.85, 0, 0], [0, -2.81, 1.43], [0, 2.0, -3.82]]}], "infrared_active_frequencies_cm-1": [98, 121, 145, 169, 200, 212, 238, 264, 270, 280, 324, 384, 386, 426, 457, 488, 534, 637, 681, 683, 872, 1002], "permittivity_that_each_adds": null, "other_optical_frequencies_cm-1": [-53, 131, 254, 376, 649], "highest_polar_longitudinal_frequency_cm-1": 1036}, "ground_state": {"method": "r²SCAN", "program": "dft", "energy_above_hull_meV_per_atom": 0, "magnetic_order": "none"}, "notes_on_the_results": {"notes": ["The static permittivity is too unsure to count as a result. A vibration at Γ is imaginary, at 53i cm⁻¹, so in r²SCAN the crystal would distort, unless zero-point motion or heat holds it. The ions' response holds only at a minimum. Moving the atoms along the vibration at 53i cm⁻¹ would lower the space group to P2_1. As calculated, the static permittivity would be 65.9 along a, 21.5 along b and 19.1 along c, with a mean of 35.5.", "The lowest optical vibration's kinetic energy is 72% W and 11% Ca, and the highest one's 92% N."]}, "run_times": {"this_property": ["r²SCAN DFPT Γ-point phonons, permittivity and Born charges with their ground state (10 atoms, 128 k-points, further k-points of its own for the field's response): 45 s on 16 vCPUs (Intel Xeon)."]}}